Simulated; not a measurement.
{"formula": "K6InTe4Cl", "space_group": "P6_3mc", "property": "piezoelectric response", "method": {"name": "r²SCAN+rVV10, from the Berry phases and stresses of strained cells, the Born charges and the vibrations at Γ, at 0 K, with the response to a field in r²SCAN", "program": "dft", "known_error": "In our tests of r²SCAN on three crystals like wurtzite, d₃₃ was 2 to 20% from the measured one, and a soft crystal's coefficients, or those whose electrons' and atoms' parts largely cancel, can be much further off."}, "notes": ["The coefficients are the independent ones of one domain, in Voigt's notation, with x along a and y in the plane of a and b. e is for a held strain, and d for a free crystal. Both change sign in the inverted crystal.", "The values leave out spin–orbit coupling.", "The remaining notes are on the crystal's structure and ground state.", "The gap in r²SCAN+rVV10 is typically 20 to 30% too narrow, by our tests.", "With spin–orbit coupling a gap in r²SCAN+rVV10 is usually too narrow, so it needn't be nearer the real one than the gap without."], "caution": "The crystal's structure or ground state is in some doubt; see the notes after the results.", "structure": {"cell": {"a": 11.31, "c": 7.908}, "sites": [["K", "6c", 0.1244, 0.8756, 0], ["K", "6c", 0.4805, 0.5195, 0.2989], ["In", "2b", "1/3", "2/3", 0.6824], ["Te", "2b", "1/3", "2/3", 0.0361], ["Te", "6c", 0.1979, 0.8021, 0.5752], ["Cl", "2a", 0, 0, 0.2571]], "relaxed_in": "r²SCAN+rVV10", "starting_structure": "a measured one from the Crystallography Open Database"}, "values": {"largest_longitudinal_e_C_per_m2": 0.36, "largest_longitudinal_d_pC_per_N": 27.7, "largest_shear_d_pC_per_N": 25.3, "size_of_hydrostatic_d_pC_per_N": 14.5, "largest_longitudinal_g_mV_m_per_N": 336, "largest_thickness_coupling_k2_percent": 9.2, "largest_shear_thickness_coupling_k2_percent": null, "largest_clamped_film_e31f_C_per_m2": 0.25, "largest_harvesting_figure_GPa": 0.78, "e_C_per_m2": {"e15": -0.07, "e31": 0.04, "e33": -0.36}, "d_pC_per_N": {"d15": -6.5, "d31": 6.6, "d33": -27.7}, "elastic_constants_GPa": {"C11": 36.9, "C12": 12.7, "C13": 10.3, "C33": 17.9, "C44": 10.2}}, "ground_state": {"method": "r²SCAN+rVV10", "program": "dft", "energy_above_hull_meV_per_atom": 0, "magnetic_order": "none"}, "notes_on_the_results": {"notes": ["The longitudinal e is largest in size along c, at −0.36 C/m². Of that, −0.12 comes from the electrons with the atoms held, and −0.24 from the atoms' shifts, to which the vibration at 50 cm⁻¹ (59% K, 24% Cl and 12% Te, by kinetic energy) gives −0.27.", "A plate's most nearly longitudinal thickness vibration has a coupling k² of up to 9.2%, with the plate's normal along c. Along it, the static permittivity with the cell held is 8.1, and the stiffness against stretching is 18 GPa. A shear thickness vibration's k² is too unsure to count as a result, since a small error in the forces would change it by more than a quarter.", "In a film that its substrate holds in the plane, the transverse coefficient e₃₁,f, which is the charge on its faces for a stretch in the plane, is up to 0.25 C/m² in size, with the film's normal along c. With that normal, e₃₁,f is +0.25 C/m² for any stretch in the plane. Of the +0.25, +0.13 comes from the electrons with the atoms held, and +0.12 from the atoms' shifts, to which the vibration at 50 cm⁻¹ (59% K, 24% Cl and 12% Te, by kinetic energy) gives +0.16. The harvesting figure e₃₁,f²/ε is up to 0.78 GPa, with the normal along c, where the film's relative permittivity is 9.0.", "In size, the largest longitudinal d is 27.7 pC/N, along c. The largest voltage coefficient g of a plate with electrodes on its faces, which is d over the free crystal's permittivity, both along its normal, is 336 mV m/N, along c. The largest shear coefficient of any cut is 25.3 pC/N in size, with the field along any direction 38° from c, and the shear in a plane that contains the field. The hydrostatic coefficient, which is the polarisation that an equal pressure on all sides gives, is 14.5 pC/N in size. For a field along the polar axis, in whichever sense gives the larger result, the least of the three principal strain coefficients is −6.6 pC/N.", "Those oversensitive figures came out as follows: the shear k² 6.6%.", "The remaining notes are on the crystal's structure and ground state.", "The ground state's band edges weren't searched for again with spin–orbit coupling, so its gap with that may be too wide."]}, "run_times": {"this_property": ["r²SCAN+rVV10 finite-difference Γ-point phonons with their ground state (24 atoms, 36 k-points): 4.9 min on 16 vCPUs (AMD EPYC).", "r²SCAN DFPT permittivity and Born charges with their ground state (24 atoms, 36 k-points, further k-points of its own for the field's response): 41 s on 16 vCPUs (AMD EPYC).", "r²SCAN+rVV10 single point with Berry-phase polarisation, 3 runs (24 atoms, 36 k-points): 44 to 49 s each on 4 vCPUs (AMD EPYC), summing to 2.4 min.", "r²SCAN+rVV10 single point with Berry-phase polarisation, 2 runs (24 atoms, 36 k-points): 24 to 29 s each on 16 vCPUs (AMD EPYC).", "Together these used 1.9 vCPU-hours."]}}